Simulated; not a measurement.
{"series": "the step H in the O vacancy → the vacancy + H on a nearby anion, in a cell of charge +1, at the O vacancy of amorphous Al₂O₃ in a stack of amorphous Al₂O₃ on amorphous In₃GaZn₂O₈, by its depth at interface 2, amorphous In₃GaZn₂O₈ over amorphous Al₂O₃", "what_changes": "its depth, and with it the local bonds and strain, which differ from site to site", "about": "These values are gathered from the members' own records, and the series may have further members that aren't given here. A pair of members is compared in the methods that have both. The methods disagree on it if two put it in opposite orders, each by more than any stated margin, and it's otherwise too close to tell if one is within that margin. Signs are counted likewise. A percentage is null where the mean size is within the margin. Agreement between methods doesn't show that they're right.", "quantities": [{"quantity": "the barrier from the start, in eV", "methods_and_checks": ["Plane-wave PAW DFT, with waves that fade out about a cutoff of 510 eV and end at 561, the one k-point (¼, ¼, ¼) and 0.01 eV of Gaussian smearing. A learned potential proposed each route, and r²SCAN and HSE06 each relaxed its ends and its elastic band, unless a member's note says otherwise. The other hybrids are single points on HSE06's path, and the other functionals on r²SCAN's. Each member has its own lowest route, so the partner atoms can differ, as well as what the series changes. A route has a start and an end. Each is this route's own local minimum, with the reactants or the products side by side, and their lowest form can lie well under it. Against 10 measured activation energies of H₂'s reaction with dangling bonds and of the H's loss, with zero-point terms, HSE06 was 0.35 eV off on average (16% of their size). That missed our marks, but beat predicting no change between like cases. The others' mean misses were: HISS 0.36 eV (17%), r²SCAN 0.39 eV (18%). At the Si and Ge of a channel, its barriers counted from H₂ in the gas were on average 0.33 eV too low (21%), and its energies to free an H atom 0.48 eV too high (18%). Some of the measured barriers count from H₂ dissolved in the oxide, which could move that first error by 0.1 eV (6%) either way. Those are all in Si, SiGe, SiC or SiO₂, and no other material's, passivant's or step's energy was checked."], "members": [{"member": "at a depth of 0.4 Å (O214, which was bonded to two Al and one In)", "note": "In r²SCAN another route's end, with the products placed otherwise, lies 0.61 eV under this one's, so the barrier from there is that much higher.", "HSE06": 1.65, "HISS": 1.78, "r²SCAN": 1.69}, {"member": "at a depth of 1.4 Å (O194, which was bonded to three Al)", "note": "In r²SCAN another route's end, with the products placed otherwise, lies 0.50 eV under this one's, so the barrier from there is that much higher.", "HSE06": 1.98, "HISS": 2.22, "r²SCAN": 2.01}, {"member": "at a depth of 2.1 Å (O73, which was bonded to two Al)", "note": "In r²SCAN another route's end, with the products placed otherwise, lies 0.29 eV under this one's, so the barrier from there is that much higher.", "HSE06": 2.89, "HISS": 3.11, "r²SCAN": 3.02}, {"member": "at a depth of 5.1 Å (O234, which was bonded to three Al)", "HSE06": 2.2, "HISS": 2.49, "r²SCAN": 2.21}], "agreement": {"margin": 0.05, "all methods": {"on_each_member's_sign": {"agree": 4, "disagree": 0}, "on_each_pair's_order": {"agree": 6, "disagree": 0}}, "HISS against HSE06": {"on_each_member's_sign": {"agree": 4, "disagree": 0}, "on_each_pair's_order": {"agree": 6, "disagree": 0}, "mean_difference": 0.22, "mean_absolute_difference_as_percent_of_the_mean_size": 10.1, "mean_absolute_difference_in_changes_between_members_as_percent_of_their_mean_size": 12.7}, "r²SCAN against HSE06": {"on_each_member's_sign": {"agree": 4, "disagree": 0}, "on_each_pair's_order": {"agree": 6, "disagree": 0}, "mean_difference": 0.0525, "mean_absolute_difference_as_percent_of_the_mean_size": 2.4, "mean_absolute_difference_in_changes_between_members_as_percent_of_their_mean_size": 9.4}}}, {"quantity": "the reverse barrier, in eV", "methods_and_checks": ["Plane-wave PAW DFT, with waves that fade out about a cutoff of 510 eV and end at 561, the one k-point (¼, ¼, ¼) and 0.01 eV of Gaussian smearing. A learned potential proposed each route, and r²SCAN and HSE06 each relaxed its ends and its elastic band, unless a member's note says otherwise. The other hybrids are single points on HSE06's path, and the other functionals on r²SCAN's. Each member has its own lowest route, so the partner atoms can differ, as well as what the series changes. A route has a start and an end. Each is this route's own local minimum, with the reactants or the products side by side, and their lowest form can lie well under it. Against 10 measured activation energies of H₂'s reaction with dangling bonds and of the H's loss, with zero-point terms, HSE06 was 0.35 eV off on average (16% of their size). That missed our marks, but beat predicting no change between like cases. The others' mean misses were: HISS 0.36 eV (17%), r²SCAN 0.39 eV (18%). At the Si and Ge of a channel, its barriers counted from H₂ in the gas were on average 0.33 eV too low (21%), and its energies to free an H atom 0.48 eV too high (18%). Some of the measured barriers count from H₂ dissolved in the oxide, which could move that first error by 0.1 eV (6%) either way. Those are all in Si, SiGe, SiC or SiO₂, and no other material's, passivant's or step's energy was checked."], "members": [{"member": "at a depth of 0.4 Å (O214, which was bonded to two Al and one In)", "note": "In r²SCAN another route's end, with the products placed otherwise, lies 0.61 eV under this one's, so the barrier from there is that much higher.", "HSE06": 0.55, "HISS": 0.52, "r²SCAN": 0.49}, {"member": "at a depth of 1.4 Å (O194, which was bonded to three Al)", "note": "In r²SCAN another route's end, with the products placed otherwise, lies 0.50 eV under this one's, so the barrier from there is that much higher.", "HSE06": 0.74, "HISS": 0.77, "r²SCAN": 0.6}, {"member": "at a depth of 2.1 Å (O73, which was bonded to two Al)", "note": "In r²SCAN another route's end, with the products placed otherwise, lies 0.29 eV under this one's, so the barrier from there is that much higher.", "HSE06": 0.53, "HISS": 0.53, "r²SCAN": 0.46}, {"member": "at a depth of 5.1 Å (O234, which was bonded to three Al)", "HSE06": 0.78, "HISS": 0.85, "r²SCAN": 0.66}], "agreement": {"margin": 0.05, "all methods": {"on_each_member's_sign": {"agree": 4, "disagree": 0}, "on_each_pair's_order": {"agree": 4, "disagree": 0, "too_close_to_tell": 2}}, "HISS against HSE06": {"on_each_member's_sign": {"agree": 4, "disagree": 0}, "on_each_pair's_order": {"agree": 4, "disagree": 0, "too_close_to_tell": 2}, "mean_difference": 0.0175, "mean_absolute_difference_as_percent_of_the_mean_size": 5.0, "mean_absolute_difference_in_changes_between_members_as_percent_of_their_mean_size": 35.1}, "r²SCAN against HSE06": {"on_each_member's_sign": {"agree": 4, "disagree": 0}, "on_each_pair's_order": {"agree": 4, "disagree": 0, "too_close_to_tell": 2}, "mean_difference": -0.0975, "mean_absolute_difference_as_percent_of_the_mean_size": 15.0, "mean_absolute_difference_in_changes_between_members_as_percent_of_their_mean_size": 30.9}}}, {"quantity": "the reaction energy, in eV", "methods_and_checks": ["Plane-wave PAW DFT, with waves that fade out about a cutoff of 510 eV and end at 561, the one k-point (¼, ¼, ¼) and 0.01 eV of Gaussian smearing. A learned potential proposed each route, and r²SCAN and HSE06 each relaxed its ends and its elastic band, unless a member's note says otherwise. The other hybrids are single points on HSE06's path, and the other functionals on r²SCAN's. Each member has its own lowest route, so the partner atoms can differ, as well as what the series changes. A route has a start and an end. Each is this route's own local minimum, with the reactants or the products side by side, and their lowest form can lie well under it. Against 10 measured activation energies of H₂'s reaction with dangling bonds and of the H's loss, with zero-point terms, HSE06 was 0.35 eV off on average (16% of their size). That missed our marks, but beat predicting no change between like cases. The others' mean misses were: HISS 0.36 eV (17%), r²SCAN 0.39 eV (18%). At the Si and Ge of a channel, its barriers counted from H₂ in the gas were on average 0.33 eV too low (21%), and its energies to free an H atom 0.48 eV too high (18%). Some of the measured barriers count from H₂ dissolved in the oxide, which could move that first error by 0.1 eV (6%) either way. Those are all in Si, SiGe, SiC or SiO₂, and no other material's, passivant's or step's energy was checked."], "members": [{"member": "at a depth of 0.4 Å (O214, which was bonded to two Al and one In)", "note": "In r²SCAN another route's end, with the products placed otherwise, lies 0.61 eV under this one's, so the barrier from there is that much higher.", "HSE06": 1.1, "HISS": 1.26, "r²SCAN": 1.2}, {"member": "at a depth of 1.4 Å (O194, which was bonded to three Al)", "note": "In r²SCAN another route's end, with the products placed otherwise, lies 0.50 eV under this one's, so the barrier from there is that much higher.", "HSE06": 1.24, "HISS": 1.46, "r²SCAN": 1.41}, {"member": "at a depth of 2.1 Å (O73, which was bonded to two Al)", "note": "In r²SCAN another route's end, with the products placed otherwise, lies 0.29 eV under this one's, so the barrier from there is that much higher.", "HSE06": 2.37, "HISS": 2.58, "r²SCAN": 2.56}, {"member": "at a depth of 5.1 Å (O234, which was bonded to three Al)", "HSE06": 1.41, "HISS": 1.64, "r²SCAN": 1.55}], "agreement": {"margin": 0.05, "all methods": {"on_each_member's_sign": {"agree": 4, "disagree": 0}, "on_each_pair's_order": {"agree": 6, "disagree": 0}}, "HISS against HSE06": {"on_each_member's_sign": {"agree": 4, "disagree": 0}, "on_each_pair's_order": {"agree": 6, "disagree": 0}, "mean_difference": 0.205, "mean_absolute_difference_as_percent_of_the_mean_size": 13.4, "mean_absolute_difference_in_changes_between_members_as_percent_of_their_mean_size": 5.5}, "r²SCAN against HSE06": {"on_each_member's_sign": {"agree": 4, "disagree": 0}, "on_each_pair's_order": {"agree": 6, "disagree": 0}, "mean_difference": 0.15, "mean_absolute_difference_as_percent_of_the_mean_size": 9.8, "mean_absolute_difference_in_changes_between_members_as_percent_of_their_mean_size": 7.5}}}]}